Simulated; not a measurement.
{"material": "amorphous Si₀.₉Mg₀.₁O₁.₉ on Si", "family": "amorphous insulators on silicon, germanium and other cubic channels", "design": {"channel": "Si", "host": "Si", "guest": "Mg", "share": 0.1, "nitrogen": 0}, "what": "one cell of amorphous Si₀.₉Mg₀.₁O₁.₉", "formula": "Mg4O76Si36", "method": "Quenched from the melt with the learned potential PET-MAD, which also gave the vibrations, and relaxed with its cell in r²SCAN (our DFT code). The gap with vibrations is from one snapshot, so its difference from the gap at rest is noisy. A gap is at Γ. It passes over one filled level for every 20 anions, and up to as many empty ones that are spread over fewer than ten atoms. The optical permittivity is from r²SCAN in VASP.", "check_against_measurements": {"summary": "This method failed its check, against internal photoemission from one group on 12 channels and photoemission from seven groups on silicon. Between channels, a change in the insulator's conduction edge over the channel's valence edge was 0.68 eV off (root mean square), where 0.5 was allowed and predicting no change gives 0.70. A change of insulator was 0.69 eV off for electrons, against 0.64, and 0.87 for holes, against 0.92. Without silica, both were about twice as far off as predicting no change. Against internal photoemission, the conduction edges of insulators other than silica lay 0.5 eV too low on silicon, on average, and 0.5 eV too high on germanium. Barriers for holes were 0.7 eV too high on average, and Al₂O₃'s and HfO₂'s on silicon 0.9 to 2.3 eV too high. Nine of the alloy channels weren't compared, SiGe among them. The channel's gap, which the barrier for electrons subtracts, is unchecked, as are the density, the permittivity and the bonds.", "properties": {}}, "caveats": ["By our own rule, a cell is partly crystallised if its cations' strongest Bragg peak is over half a perfect crystal's. Glassy ones have 0.15 to 0.4 of it, and some lie between.", "The hybrid's gaps of these glasses can miss those of real films by about 2 eV either way. Silica's is 9.9 eV against a measured 8.9 (Afanas'ev and Stesmans, 2000)."], "quench_ps": 13.8, "partly_crystallised": false, "density_g_cm3": 2.327, "optical_permittivity_zz": 2.233, "gap_ev": {"r2scan": 4.642, "hse06": 5.74, "dielectric_dependent_pbe0": 8.521, "dielectric_dependent_pbe0_with_vibrations": 8.365}, "cations": {"Mg": {"anions_around": 4.5, "median_bond_angstrom": 2.014}, "Si": {"anions_around": 4.0, "median_bond_angstrom": 1.621}}, "largest_force_left_ev_angstrom": 0.02, "structure_from_learned_potential": {"lattice_angstrom": [[11.868, 0.0, 0.0], [0.0, 11.868, 0.0], [0.0, 0.0, 11.868]], "sites_fractional": [["O", 0.7515, 0.0877, 0.9442], ["O", 0.5826, 0.9553, 0.8708], ["O", 0.4106, 0.4978, 0.3759], ["O", 0.1986, 0.4668, 0.3296], ["O", 0.5278, 0.0087, 0.526], ["O", 0.5961, 0.1078, 0.7157], ["O", 0.284, 0.5946, 0.6143], ["Si", 0.9272, 0.6132, 0.4765], ["O", 0.6916, 0.1262, 0.2155], ["O", 0.1347, 0.9077, 0.4645], ["O", 0.7037, 0.4182, 0.7053], ["O", 0.515, 0.7169, 0.4906], ["O", 0.5521, 0.374, 0.5355], ["O", 0.3117, 0.5994, 0.198], ["Si", 0.2474, 0.5609, 0.7365], ["O", 0.2116, 0.6602, 0.8251], ["Si", 0.274, 0.7337, 0.9224], ["Si", 0.2162, 0.9698, 0.5559], ["O", 0.84, 0.6028, 0.3676], ["O", 0.3115, 0.2873, 0.8373], ["O", 0.8317, 0.9722, 0.177], ["Si", 0.5705, 0.267, 0.4528], ["Si", 0.4319, 0.0517, 0.4342], ["Si", 0.8913, 0.8306, 0.8724], ["Si", 0.5527, 0.6986, 0.6189], ["O", 0.7738, 0.3058, 0.1567], ["Si", 0.3237, 0.488, 0.2772], ["O", 0.1078, 0.2135, 0.4626], ["O", 0.3685, 0.6799, 0.0029], ["Si", 0.9176, 0.8689, 0.2158], ["Si", 0.0578, 0.371, 0.7579], ["Si", 0.0466, 0.8255, 0.0044], ["O", 0.9392, 0.9148, 0.5702], ["O", 0.6357, 0.9586, 0.0829], ["O", 0.4841, 0.7454, 0.1942], ["O", 0.1907, 0.2224, 0.2567], ["Mg", 0.5166, 0.8278, 0.3295], ["O", 0.7955, 0.2593, 0.8126], ["O", 0.799, 0.5753, 0.8059], ["O", 0.7915, 0.4278, 0.9489], ["Si", 0.8675, 0.021, 0.6146], ["O", 0.9315, 0.134, 0.5725], ["Si", 0.8, 0.6649, 0.7023], ["O", 0.1422, 0.47, 0.7344], ["O", 0.174, 0.3742, 0.0851], ["Mg", 0.8709, 0.1447, 0.18], ["O", 0.0182, 0.5126, 0.4614], ["O", 0.8271, 0.5308, 0.1371], ["O", 0.9303, 0.415, 0.7635], ["Si", 0.835, 0.1352, 0.8457], ["Si", 0.2047, 0.2446, 0.1249], ["Si", 0.8854, 0.6108, 0.2382], ["Mg", 0.8957, 0.583, 0.9373], ["O", 0.6609, 0.9067, 0.306], ["O", 0.9597, 0.1368, 0.9023], ["O", 0.0158, 0.3508, 0.3132], ["O", 0.5333, 0.5593, 0.6398], ["Si", 0.5757, 0.4289, 0.6581], ["O", 0.9821, 0.1377, 0.2877], ["O", 0.0744, 0.2626, 0.6802], ["Si", 0.0645, 0.1673, 0.5822], ["Si", 0.6288, 0.0746, 0.5847], ["O", 0.8693, 0.7408, 0.1989], ["O", 0.56, 0.3065, 0.13], ["O", 0.363, 0.3847, 0.1888], ["O", 0.1357, 0.059, 0.6247], ["Si", 0.691, 0.983, 0.2054], ["Si", 0.0072, 0.8625, 0.4637], ["O", 0.197, 0.1151, 0.8805], ["O", 0.4376, 0.1181, 0.8903], ["O", 0.7746, 0.8697, 0.9271], ["O", 0.418, 0.9834, 0.723], ["O", 0.465, 0.7658, 0.7003], ["Si", 0.7987, 0.4019, 0.8035], ["O", 0.5028, 0.3632, 0.7524], ["Si", 0.367, 0.8576, 0.7251], ["O", 0.8588, 0.6081, 0.5931], ["Si", 0.0717, 0.2255, 0.3305], ["O", 0.5049, 0.536, 0.1122], ["O", 0.4631, 0.189, 0.4194], ["Si", 0.6843, 0.9672, 0.9576], ["O", 0.3111, 0.1988, 0.0514], ["O", 0.9419, 0.7355, 0.9668], ["O", 0.8755, 0.7707, 0.7529], ["O", 0.0971, 0.1741, 0.0655], ["O", 0.4489, 0.3837, 0.9692], ["Si", 0.0659, 0.4745, 0.3378], ["O", 0.3249, 0.8398, 0.8533], ["O", 0.9554, 0.3513, 0.0729], ["Si", 0.3183, 0.176, 0.9154], ["O", 0.3108, 0.0469, 0.4993], ["Si", 0.0663, 0.4048, 0.0107], ["O", 0.6808, 0.7188, 0.6637], ["O", 0.7411, 0.9991, 0.5736], ["O", 0.8513, 0.037, 0.7512], ["O", 0.0415, 0.5242, 0.9645], ["O", 0.021, 0.8786, 0.1265], ["Si", 0.4212, 0.6496, 0.1295], ["Si", 0.6532, 0.2602, 0.2137], ["Si", 0.4674, 0.4055, 0.1017], ["Si", 0.0844, 0.1719, 0.9306], ["O", 0.9994, 0.7279, 0.4735], ["Mg", 0.4009, 0.5845, 0.5049], ["O", 0.9513, 0.8932, 0.3432], ["O", 0.6602, 0.1901, 0.5209], ["O", 0.6344, 0.3079, 0.3378], ["O", 0.1716, 0.7818, 0.0016], ["O", 0.0144, 0.5644, 0.2444], ["O", 0.0031, 0.9081, 0.8993], ["Si", 0.5088, 0.0444, 0.7998], ["Si", 0.4044, 0.3876, 0.8425], ["O", 0.4337, 0.9711, 0.3302], ["O", 0.0817, 0.315, 0.893], ["Si", 0.8304, 0.4045, 0.0798], ["O", 0.2652, 0.8681, 0.6343], ["O", 0.3475, 0.5033, 0.8102]]}, "structure_after_r2scan": {"lattice_angstrom": [[12.047, 0.217, 0.012], [0.217, 11.915, -0.1], [0.012, -0.1, 11.558]], "sites_fractional": [["O", 0.8012, 0.0829, 0.9752], ["O", 0.6291, 0.9928, 0.863], ["O", 0.3999, 0.4867, 0.4006], ["O", 0.1951, 0.4558, 0.3359], ["O", 0.5256, 0.0056, 0.5173], ["O", 0.5872, 0.1232, 0.6965], ["O", 0.2595, 0.6152, 0.6079], ["Si", 0.9284, 0.6141, 0.4812], ["O", 0.688, 0.1308, 0.2138], ["O", 0.1436, 0.8964, 0.4774], ["O", 0.7138, 0.4149, 0.7076], ["O", 0.5049, 0.7217, 0.4895], ["O", 0.554, 0.3624, 0.549], ["O", 0.3123, 0.5956, 0.2193], ["Si", 0.233, 0.5687, 0.7303], ["O", 0.2117, 0.6606, 0.8351], ["Si", 0.2769, 0.7319, 0.9329], ["Si", 0.2167, 0.971, 0.5677], ["O", 0.8434, 0.6091, 0.3685], ["O", 0.3276, 0.2861, 0.8228], ["O", 0.8245, 0.9659, 0.1919], ["Si", 0.5592, 0.2666, 0.449], ["Si", 0.4218, 0.0561, 0.4361], ["Si", 0.9007, 0.8324, 0.8637], ["Si", 0.5546, 0.6983, 0.6161], ["O", 0.7631, 0.3118, 0.1545], ["Si", 0.3205, 0.48, 0.2935], ["O", 0.087, 0.1878, 0.4522], ["O", 0.3639, 0.6674, 0.0151], ["Si", 0.9196, 0.8665, 0.2163], ["Si", 0.0548, 0.3776, 0.7522], ["Si", 0.051, 0.8277, 0.9987], ["O", 0.9441, 0.9197, 0.5672], ["O", 0.6417, 0.9648, 0.0832], ["O", 0.4755, 0.7431, 0.2063], ["O", 0.183, 0.2059, 0.2515], ["Mg", 0.5076, 0.8373, 0.336], ["O", 0.7952, 0.2407, 0.8194], ["O", 0.7873, 0.613, 0.8166], ["O", 0.7823, 0.4256, 0.9442], ["Si", 0.8641, 0.0179, 0.618], ["O", 0.9221, 0.1366, 0.5933], ["Si", 0.795, 0.6825, 0.702], ["O", 0.1261, 0.4838, 0.7316], ["O", 0.1622, 0.3663, 0.0921], ["Mg", 0.8585, 0.134, 0.1531], ["O", 0.0138, 0.5066, 0.4656], ["O", 0.829, 0.5301, 0.1348], ["O", 0.9241, 0.4075, 0.7698], ["Si", 0.8558, 0.1234, 0.8505], ["Si", 0.2004, 0.2353, 0.1191], ["Si", 0.89, 0.6092, 0.2367], ["Mg", 0.8881, 0.5889, 0.9388], ["O", 0.6466, 0.9168, 0.3149], ["O", 0.9873, 0.1365, 0.8591], ["O", 0.0141, 0.3448, 0.3111], ["O", 0.5497, 0.5606, 0.6369], ["Si", 0.5847, 0.431, 0.6649], ["O", 0.9712, 0.1381, 0.2603], ["O", 0.0758, 0.2744, 0.6641], ["Si", 0.054, 0.1643, 0.583], ["Si", 0.6269, 0.0736, 0.5685], ["O", 0.8788, 0.7381, 0.1938], ["O", 0.5546, 0.3026, 0.1115], ["O", 0.3635, 0.3801, 0.1999], ["O", 0.1278, 0.0594, 0.632], ["Si", 0.6869, 0.9872, 0.2142], ["Si", 0.0176, 0.8561, 0.4677], ["O", 0.2181, 0.1175, 0.8609], ["O", 0.4523, 0.1213, 0.8917], ["O", 0.791, 0.8668, 0.9385], ["O", 0.4486, 0.9659, 0.7377], ["O", 0.4617, 0.7504, 0.707], ["Si", 0.7988, 0.377, 0.8072], ["O", 0.5205, 0.3811, 0.7745], ["Si", 0.3779, 0.8548, 0.7395], ["O", 0.8568, 0.6115, 0.5973], ["Si", 0.06, 0.2141, 0.3177], ["O", 0.5035, 0.5304, 0.1297], ["O", 0.4498, 0.1929, 0.4275], ["Si", 0.7117, 0.9743, 0.9671], ["O", 0.3126, 0.2025, 0.0457], ["O", 0.9589, 0.7341, 0.9518], ["O", 0.8748, 0.7891, 0.7361], ["O", 0.1038, 0.166, 0.0465], ["O", 0.417, 0.4054, 0.9751], ["Si", 0.0642, 0.4654, 0.3401], ["O", 0.3346, 0.8349, 0.8692], ["O", 0.946, 0.3381, 0.0618], ["Si", 0.3313, 0.1794, 0.907], ["O", 0.3076, 0.0491, 0.5124], ["Si", 0.058, 0.3971, 0.0119], ["O", 0.6786, 0.7347, 0.6504], ["O", 0.7413, 0.9994, 0.5709], ["O", 0.8447, 0.0203, 0.7598], ["O", 0.0279, 0.5168, 0.9706], ["O", 0.0128, 0.8856, 0.1193], ["Si", 0.4172, 0.6437, 0.1455], ["Si", 0.6448, 0.2637, 0.2058], ["Si", 0.4597, 0.4055, 0.1062], ["Si", 0.1027, 0.1718, 0.9083], ["O", 0.0044, 0.7231, 0.4805], ["Mg", 0.3845, 0.6059, 0.5064], ["O", 0.9674, 0.8865, 0.3424], ["O", 0.657, 0.1789, 0.4905], ["O", 0.6081, 0.3156, 0.3288], ["O", 0.1765, 0.7892, 0.0115], ["O", 0.0154, 0.5555, 0.2437], ["O", 0.0092, 0.9096, 0.8908], ["Si", 0.5277, 0.0532, 0.7963], ["Si", 0.4023, 0.3957, 0.8384], ["O", 0.4174, 0.9787, 0.326], ["O", 0.0915, 0.3167, 0.8849], ["Si", 0.8256, 0.4028, 0.0771], ["O", 0.2737, 0.8804, 0.6544], ["O", 0.3389, 0.4974, 0.7795]]}, "run_times": ["r²SCAN and HSE06 on the channel's crystal in our DFT code (8 atoms): 26 s on 16 vCPUs (Intel Xeon).", "melt, quench and vibrations of the glass with PET-MAD, 6 runs (116 atoms): 1,085 to 1,237 s each on 4 vCPUs (Intel Xeon).", "r²SCAN relaxation of the glass in our DFT code, 6 runs (116 atoms): 180 to 485 s each on 16 vCPUs (AMD EPYC, Intel Xeon).", "levels of the glass in our DFT code, once with HSE06 and twice with dielectric-dependent PBE0, 6 runs (116 atoms): 208 to 313 s each on 16 vCPUs (AMD EPYC).", "melt and quench of the insulator on the channel with PET-MAD, 10 runs (232 atoms): 788 to 1,539 s each on 16 vCPUs (AMD EPYC).", "r²SCAN relaxation of the stack in our DFT code, 10 runs (232 atoms): 114 to 284 s each on 16 vCPUs (AMD EPYC, Intel Xeon)."]}